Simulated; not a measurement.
{"formula": "MgTe2", "space_group": "Pa-3", "property": "point defect", "of": {"defect": "As on Te's site"}, "method": {"name": "DD-RSH-CAM supercell at one k-point, with the atoms held where r²SCAN+rVV10 left them after a search in PBEsol, and corrected for its size", "program": "VASP 6.6.1, with our DFT code for the band gap and the permittivities, and pydefect 0.10.1 for the correction", "known_error": "Four deep acceptors' levels were 0.4 to 1.2 eV deeper than measured."}, "notes": ["Charges from +1 to −1 were calculated, in a supercell of 48 atoms whose images lie 12.2 Å apart. There, at one mean-value k-point, away from Γ, VASP relaxed six defect structures with PBEsol, and then, with r²SCAN+rVV10, the best at each charge that the defect held. A relaxation stops, often at its first step in the second functional, once it is predicted to gain under 4 meV more in the first or 8 meV in the second, and that gain is counted. One that runs out of steps may have up to 50 meV left. The size correction (after Kumagai and Oba) uses a static permittivity of 12.5.", "Only the nearest neighbours are listed, so longer bonds may be left out.", "The remaining notes are on the crystal's structure and ground state.", "The gap in r²SCAN+rVV10 is typically 20 to 30% too narrow, by our tests."], "caution": "Some of these results are doubtful; see the notes after them.", "values": {"host_band_gap_eV": 1.92, "stable_charges": [0, -1], "transition_levels": [{"charges": "0/-1", "above_valence_band_eV": null, "below_conduction_band_eV": null}]}, "structure": {"cell": {"a": 7.044}, "sites": [["Mg", "4a", 0, 0, 0], ["Te", "8c", 0.3868, 0.3868, 0.3868]], "relaxed_in": "r²SCAN+rVV10", "starting_structure": "a measured one from the Crystallography Open Database"}, "ground_state": {"method": "r²SCAN+rVV10", "program": "our DFT code", "energy_above_hull_meV_per_atom": 0, "magnetic_order": "none"}, "notes_on_the_results": {"notes": ["VASP then ran DD-RSH-CAM on two of the defect's structures and on the perfect cell, with the atoms held. Those are the states that were stable in r²SCAN or might become so, and the hybrid hasn't tested any other charge. The valence-band top is the perfect cell's highest level, moved by r²SCAN's step from its k-point to the true top, and the gap of 1.9 eV is DD-RSH-CAM's by our DFT code. These values leave out spin–orbit coupling, which narrows the ground state's gap by 0.07 eV. DD-RSH-CAM's share of exact exchange falls from 100% at short range to 11% at long range, which is the inverse of the crystal's electronic permittivity, and is half way between at 0.4 Å.", "A carrier is widely spread in the hybrid. In so small a cell its exchange with itself and the size correction then make its level too deep, so that isn't settled. In our tests such acceptors came out 0.15 to 0.35 eV deeper than measured.", "As the Fermi level rises through the gap, the defect's charge goes from 0 to −1. (0/−1) isn't settled, and came out 0.48 eV above the valence-band top and 1.44 eV below the conduction-band bottom. No positive state was found to be stable in the gap.", "Counting from the valence-band top, the study from r²SCAN+rVV10's energies, in HSE06's gap of 1.8 eV, has (0/−1) shallow, about 0.049 eV from the valence-band top by a hydrogen-like model.", "At a charge of −1, it has 1 Te at 2.62 Å and 3 Mg at 2.69 Å, where Te had 1 Te at 2.76 Å and 3 Mg at 2.95 Å. At a charge of 0, with one unpaired electron, it has 1 Te at 2.60 Å and 3 Mg at 2.70 to 2.73 Å, where Te had 1 Te at 2.76 Å and 3 Mg at 2.95 Å.", "At a charge of 0 a carrier has a wide orbital, which in so small a cell gains up to 0.19 eV too much by exchange with itself, so it may be bound that much less."]}, "run_times": {"this_property": ["Our DFT code, r²SCAN DFPT permittivity and Born charges with their ground state (12 atoms, 5×5×5 k-mesh, further k-points of its own for the field's response): 15 s on 16 vCPUs (AMD EPYC).", "Our DFT code, RPA@r²SCAN dielectric matrix at one q-point with its ground state (12 atoms, 4 k-points, 1,458 empty bands, 150 eV screening cutoff): 32 s on 16 vCPUs (AMD EPYC).", "Our DFT code, DD-RSH-CAM single point (12 atoms, 54 k-points): 49 s on 16 vCPUs (AMD EPYC).", "Our DFT code, DD-RSH-CAM's screened stand-in single point with band energies (12 atoms, 54 k-points, bands at 1 k-point): 75 s on 16 vCPUs (AMD EPYC).", "Our DFT code, r²SCAN single point, 2 runs (12 atoms): 5 s (32 k-points) and 13 s (108 k-points) on 4 vCPUs.", "Our DFT code, r²SCAN single point with band energies, 3 runs (12 atoms): from 7 s (32 k-points, bands at 9 k-points) to 11 s (32 k-points, bands at 33 k-points) on 4 vCPUs, summing to 26 s.", "Our DFT code, HSE06 single point with band energies (12 atoms, 54 k-points, bands at 1 k-point): 61 s on 16 vCPUs (AMD EPYC).", "Our DFT code, r²SCAN DFPT Γ-point phonons, permittivity and Born charges with their ground state (12 atoms, 5×5×5 k-mesh, further k-points of its own for the field's response): 54 s on 16 vCPUs (AMD EPYC).", "pydefect, finite-size charge corrections, 6 runs: 2 to 3 s each on 4 vCPUs (AMD EPYC), summing to 17 s.", "Its runs, timed or not, include those on the perfect crystal, and the semilocal search for the defect's structures."]}}